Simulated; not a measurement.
{"formula": "MgIr3P2", "space_group": "C2/m", "property": "plasma frequency and Fermi velocity", "method": {"name": "r²SCAN", "program": "The DFT code and BoltzTraP2 26.3.1", "known_error": "In our tests on 28 metals, its plasma frequencies missed the measured ones by 13% in the median and were mostly too high, most of all in the magnets Fe and FeSn, at 1.7 and 2.6 times the measured."}, "notes": ["BoltzTraP2 interpolated the bands from 257 irreducible k-points. The sums over the Fermi surface are at 300 K, without spin–orbit coupling. The plasma frequency is Drude's, unscreened. All electrons are taken to have one mean free path λ, which isn't calculated. Correlations that make electrons heavier are left out."], "structure": {"cell": {"a": 15.489, "b": 3.875, "c": 9.419, "beta": 105.83}, "sites": [["Mg", "2a", 0, 0, 0], ["Mg", "4i", 0.1679, 0, 0.7194], ["Ir", "2d", 0, 0.5, 0.5], ["Ir", "4i", 0.0222, 0, 0.2992], ["Ir", "4i", 0.2159, 0, 0.3997], ["Ir", "4i", 0.3172, 0, 0.0569], ["Ir", "4i", 0.3754, 0, 0.7959], ["P", "4i", 0.1917, 0, 0.1356], ["P", "4i", 0.3619, 0, 0.5436], ["P", "4i", 0.4508, 0, 0.2213]], "relaxed_in": "r²SCAN", "starting_structure": "a calculated one from the Alexandria database"}, "values": {"plasma_frequency_eV": 2.91, "rms_fermi_velocity_1e5_m_per_s": 4.52, "resistivity_times_mean_free_path_1e-16_ohm_m2": 27.6, "lowest_plasma_frequency_eV": 1.66, "highest_plasma_frequency_eV": 3.39, "resistivity_times_mean_free_path_along_best_axis_1e-16_ohm_m2": 19.8, "resistivity_times_mean_free_path_along_worst_axis_1e-16_ohm_m2": 67.0}, "ground_state": {"method": "r²SCAN", "program": "dft", "energy_above_hull_meV_per_atom": 61, "magnetic_order": "none"}, "notes_on_the_results": {"notes": ["The plasma frequency is 3.39 eV along b, 3.35 at 3° from the normal to the bc plane and 1.66 at 3° from c, with a root mean square of 2.91. On their own k-mesh, these sums have 0.24 states per eV and atom at the Fermi level.", "The resistivity times λ is 19.8 × 10⁻¹⁶ Ω m² along b, 23.1 at 5° from the normal to the bc plane and 67.0 at 5° from c, with a harmonic mean of 27.6."]}, "run_times": {"this_property": ["r²SCAN single point with band energies, 3 runs (18 atoms, 200 k-points): from 23 s (bands at 82 k-points) to 85 s (bands at 320 k-points) on 16 vCPUs (Intel Xeon), summing to 2.5 min.", "BoltzTraP2, band interpolation and Boltzmann transport, 2 runs (18 atoms, 5 bands): 3 s (82 irreducible k-points) and 3 s (257 irreducible k-points) on 4 vCPUs (Intel Xeon).", "Together these used 40 vCPU-minutes."]}}